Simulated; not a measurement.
{"formula": "Sr3AgF7", "space_group": "Cmcm", "property": "phonon spectrum", "method": {"name": "harmonic phonons by finite displacements in r²SCAN", "program": "The DFT code for the forces and phonopy 4.13 for the interpolation, with our own scripts for the force constants and sums", "known_error": "In our tests of r²SCAN on insulators without moments, the highest optical frequency at Γ, without any longitudinal shift, was typically 1.3% from the measured one (91 crystals) and the entropy at 298 K 1.2% (62), with nine in ten within about 6 and 4%, but one soft polar mode was 30% too low."}, "notes": ["The force constants are from frozen waves at 6 distinct wavevectors, on a superlattice that is at least 13 Å across.", "The LO–TO splitting is from Born charges and ε∞ found by perturbation theory with r²SCAN.", "The optical frequencies at Γ are without the shift of the longitudinal modes.", "The sums over the modes are given whether or not the crystal survives to each temperature, and leave out anharmonicity and thermal expansion.", "An instability between the calculated wavevectors could be missed, as could a weak one to a uniform strain.", "The Debye temperature is that of a Debye spectrum with the same mean frequency, and can lie far from the usual one, which rests on the sound waves.", "The dispersion's lines are in the reciprocal axes of the conventional cell, and run from Γ up to the wave that doubles the primitive cell. A point with * is interpolated, which is least sure for the lowest branches, and can make a real mode imaginary. At ζ = 0 the longitudinal modes have their shift for that direction.", "Wavevectors q are in the reciprocal axes of the conventional cell.", "The remaining notes are on the crystal's structure and ground state.", "r²SCAN puts Cu's and Ag's filled d levels too high, so such a compound's gap is typically 1 to 2 eV too narrow, and can close."], "structure": {"cell": {"a": 11.116, "b": 8.228, "c": 8.042}, "sites": [["Ag", "4a", 0, 0, 0], ["Sr", "4b", 0, 0.5, 0], ["Sr", "8g", 0.2187, 0.2055, 0.25], ["F", "4c", 0, 0.1352, 0.25], ["F", "8g", 0.1384, 0.4767, 0.25], ["F", "16h", 0.1303, 0.2472, 0.5336]], "relaxed_in": "r²SCAN", "starting_structure": "a calculated one from the Alexandria database"}, "values": {"has_imaginary_modes": false, "highest_frequency_cm-1": 389, "optical_frequencies_at_gamma_cm-1": [23, 37, 48, 50, 76, 83, 85, 89, 110, 110, 111, 116, 124, 125, 135, 135, 136, 138, 138, 145, 159, 162, 164, 166, 169, 171, 172, 178, 182, 185, 204, 209, 215, 222, 227, 227, 228, 228, 229, 231, 241, 242, 245, 254, 257, 260, 265, 268, 274, 278, 279, 280, 284, 288, 308, 326, 333, 342, 343, 348, 352, 367, 374], "highest_longitudinal_frequency_at_gamma_cm-1": 389, "frequencies_at_zone_boundary_cm-1": {"q = (1, 0, 1/2)": [21, 21, 43, 43, 65, 65, 67, 67, 86, 86, 102, 102, 104, 104, 111, 111, 126, 126, 135, 135, 148, 148, 152, 152, 163, 163, 166, 166, 170, 170, 173, 173, 192, 192, 204, 204, 213, 213, 223, 223, 233, 233, 238, 238, 245, 245, 253, 253, 258, 258, 281, 281, 288, 288, 312, 312, 324, 324, 327, 327, 339, 339, 352, 352, 385, 385], "q = (1, 0, 0)": [24, 30, 47, 53, 54, 64, 70, 74, 77, 80, 89, 101, 101, 102, 107, 116, 119, 119, 128, 136, 138, 142, 147, 153, 159, 160, 161, 162, 176, 182, 187, 191, 194, 195, 208, 212, 213, 215, 219, 223, 228, 228, 237, 240, 243, 246, 249, 255, 257, 272, 277, 279, 287, 296, 301, 311, 318, 321, 325, 331, 344, 355, 357, 360, 362, 385], "q = (0, 0, 1/2)": [31, 31, 46, 46, 50, 50, 66, 66, 90, 90, 96, 96, 110, 110, 120, 120, 122, 122, 137, 137, 142, 142, 151, 151, 155, 155, 168, 168, 172, 172, 183, 183, 190, 190, 218, 218, 218, 218, 230, 230, 235, 235, 242, 242, 244, 244, 253, 253, 259, 259, 282, 282, 284, 284, 293, 293, 307, 307, 332, 332, 353, 353, 361, 361, 379, 379], "q = (1/2, 1/2, 1/2)": [36, 36, 47, 47, 69, 69, 78, 78, 84, 84, 98, 98, 99, 99, 118, 118, 121, 121, 136, 136, 146, 146, 147, 147, 164, 164, 167, 167, 173, 173, 184, 184, 193, 193, 204, 204, 218, 218, 226, 226, 228, 228, 238, 238, 244, 244, 254, 254, 262, 262, 282, 282, 289, 289, 297, 297, 303, 303, 326, 326, 355, 355, 368, 368, 377, 377], "q = (1/2, 1/2, 0)": [36, 36, 37, 43, 52, 53, 70, 73, 93, 93, 97, 99, 99, 102, 107, 113, 120, 124, 126, 129, 140, 144, 150, 158, 163, 169, 172, 173, 175, 182, 186, 191, 193, 200, 204, 210, 214, 216, 218, 218, 230, 230, 236, 243, 244, 245, 254, 258, 259, 263, 272, 282, 282, 292, 296, 298, 306, 311, 324, 339, 352, 357, 360, 366, 368, 377]}, "dispersion_cm-1": {"(ζ, 0, 0)": {"ζ = 0": [0, 0, 0, 23, 37, 49, 50, 76, 83, 85, 89, 110, 111, 112, 116, 124, 125, 135, 135, 136, 138, 138, 145, 159, 162, 164, 166, 171, 173, 176, 178, 182, 185, 204, 209, 222, 222, 227, 227, 228, 229, 230, 231, 242, 245, 253, 257, 260, 265, 268, 274, 278, 279, 280, 284, 288, 308, 326, 333, 342, 343, 348, 352, 362, 374, 380], "ζ = 1/2*": [21, 31, 34, 42, 49, 49, 80, 80, 81, 82, 85, 88, 102, 114, 115, 116, 118, 121, 131, 136, 138, 143, 147, 152, 153, 165, 175, 179, 180, 181, 183, 191, 193, 193, 205, 207, 210, 217, 221, 222, 226, 232, 236, 239, 245, 252, 253, 256, 258, 271, 274, 278, 283, 289, 296, 307, 311, 324, 328, 337, 344, 351, 358, 361, 367, 381], "ζ = 1": [24, 30, 47, 53, 54, 64, 70, 74, 77, 80, 89, 101, 101, 102, 107, 116, 119, 119, 128, 136, 138, 142, 147, 153, 159, 160, 161, 162, 176, 182, 187, 191, 194, 195, 208, 212, 213, 215, 219, 223, 228, 228, 237, 240, 243, 246, 249, 255, 257, 272, 277, 279, 287, 296, 301, 311, 318, 321, 325, 331, 344, 355, 357, 360, 362, 385]}, "(0, ζ, 0)": {"ζ = 0": [0, 0, 0, 34, 37, 48, 49, 77, 83, 85, 89, 110, 111, 111, 118, 124, 125, 135, 135, 136, 138, 138, 145, 159, 163, 166, 166, 169, 171, 173, 178, 182, 204, 209, 213, 215, 222, 227, 227, 228, 229, 231, 241, 242, 245, 253, 254, 260, 265, 268, 274, 278, 279, 280, 284, 288, 290, 308, 333, 341, 343, 348, 352, 367, 374, 389], "ζ = 1/2*": [35, 37, 41, 50, 52, 61, 66, 72, 78, 89, 90, 98, 101, 101, 112, 117, 118, 122, 130, 134, 140, 143, 146, 161, 163, 165, 170, 174, 175, 177, 183, 187, 195, 206, 209, 212, 213, 216, 217, 226, 227, 233, 240, 242, 246, 247, 253, 256, 258, 270, 271, 276, 283, 292, 295, 298, 302, 310, 328, 342, 351, 353, 359, 363, 368, 383], "ζ = 1": [24, 30, 47, 53, 54, 64, 70, 74, 77, 80, 89, 101, 101, 102, 107, 116, 119, 119, 128, 136, 138, 142, 147, 153, 159, 160, 161, 162, 176, 182, 187, 191, 194, 195, 208, 212, 213, 215, 219, 223, 228, 228, 237, 240, 243, 246, 249, 255, 257, 272, 277, 279, 287, 296, 301, 311, 318, 321, 325, 331, 344, 355, 357, 360, 362, 385]}, "(0, 0, ζ)": {"ζ = 0": [0, 0, 0, 23, 38, 48, 49, 76, 83, 86, 89, 110, 111, 111, 116, 124, 125, 135, 135, 136, 138, 138, 145, 159, 162, 164, 166, 169, 171, 173, 178, 184, 185, 204, 215, 222, 225, 227, 227, 227, 228, 229, 241, 242, 245, 250, 253, 257, 260, 268, 274, 278, 279, 280, 284, 288, 308, 326, 333, 342, 343, 344, 352, 367, 374, 385], "ζ = 1/4*": [21, 26, 30, 33, 52, 52, 53, 71, 81, 87, 96, 102, 109, 111, 116, 122, 125, 129, 135, 137, 140, 141, 153, 154, 161, 163, 166, 166, 168, 176, 178, 183, 184, 202, 216, 220, 221, 222, 228, 229, 229, 234, 239, 241, 244, 251, 256, 256, 258, 260, 279, 280, 282, 285, 286, 288, 305, 323, 328, 337, 347, 352, 355, 366, 375, 383], "ζ = 1/2": [31, 31, 46, 46, 50, 50, 66, 66, 90, 90, 96, 96, 110, 110, 120, 120, 122, 122, 137, 137, 142, 142, 151, 151, 155, 155, 168, 168, 172, 172, 183, 183, 190, 190, 218, 218, 218, 218, 230, 230, 235, 235, 242, 242, 244, 244, 253, 253, 259, 259, 282, 282, 284, 284, 293, 293, 307, 307, 332, 332, 353, 353, 361, 361, 379, 379]}}, "density_of_states": {"bin_width_cm-1": 20, "percent_of_modes": [0, 3, 4, 4, 6, 7, 6, 6, 9, 5, 6, 8, 8, 4, 6, 4, 3, 4, 4, 1]}, "mean_frequency_cm-1": 197, "mean_frequency_by_element_cm-1": {"Ag": 80, "Sr": 143, "F": 237}, "debye_temperature_of_the_mean_frequency_K": 378, "widest_gap_cm-1": 0, "zero_point_energy_meV_per_atom": 36.7, "vibrational_free_energy_meV_per_atom": {"50 K": 36, "100 K": 32, "200 K": 15, "298 K": -12, "600 K": -138, "1000 K": -365}, "vibrational_entropy_J_per_K_mol_atoms": {"50 K": 3.6, "100 K": 10.3, "200 K": 22.4, "298 K": 31.2, "600 K": 47.8, "1000 K": 60.3}, "isochoric_heat_capacity_J_per_K_mol_atoms": {"50 K": 6.1, "100 K": 13.7, "200 K": 20.7, "298 K": 22.8, "600 K": 24.4, "1000 K": 24.7}, "isochoric_specific_heat_at_298_K_J_per_g_K": 0.498, "mean_on_site_force_constant_N_per_m": {"Ag": 69, "Sr": 129, "F": 70}, "rms_displacement_along_one_axis_at_298_K_Å": {"Ag": 0.177, "Sr": 0.1, "F": 0.128}, "rms_displacement_along_one_axis_at_0_K_Å": {"Ag": 0.055, "Sr": 0.042, "F": 0.068}, "rms_displacement_by_axis_at_298_K_Å": {"Ag": {"a": 0.168, "b": 0.146, "c": 0.212}, "Sr": {"a": 0.096, "b": 0.112, "c": 0.092}, "F": {"a": 0.113, "b": 0.154, "c": 0.114}}}, "ground_state": {"method": "r²SCAN", "program": "dft", "energy_above_hull_meV_per_atom": 108, "magnetic_order": "none"}, "notes_on_the_results": {"notes": ["The zone's boundary is listed only where a wave doubles the cell. The softest mode there has 74% of its kinetic energy on Ag, 13% on Sr and 13% on F. Ag moves furthest.", "The spectrum has no gap wider than 6 cm⁻¹."]}, "run_times": {"this_property": ["r²SCAN single point (22 atoms, 4×4×4 k-mesh): 31 s on 4 vCPUs (Intel Xeon).", "r²SCAN single point, 91 runs: from 8 s (22 atoms, 4×4×4 k-mesh) to 81 s (44 atoms, 32 k-points) on 16 vCPUs, summing to 48 min.", "r²SCAN DFPT permittivity and Born charges with their ground state (22 atoms, 48 k-points, further k-points of its own for the field's response): 70 s on 16 vCPUs (AMD EPYC).", "phonopy, phonon spectrum and thermal properties from given force constants (22 atoms): 7 s on 4 vCPUs (Intel Xeon).", "phonopy, phonon density of states from given force constants (22 atoms): 2 s on 4 vCPUs (Intel Xeon).", "phonopy, phonon dispersion from given force constants (22 atoms): 2 s on 4 vCPUs (Intel Xeon).", "Together these used 13 vCPU-hours."]}}